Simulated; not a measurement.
{"formula": "Bi12RuO20", "space_group": "I23", "property": "lattice thermal conductivity", "of": {"temperature_K": 300}, "method": {"name": "harmonic phonons by finite displacements in r²SCAN", "program": "Our DFT code for the forces and phonopy 4.13 for the interpolation, with our own scripts for the force constants and sums", "known_error": "In our tests of r²SCAN, 11 of 136 crystals with a measured structure had an imaginary mode, and in 7 crystals whose lowest mode was at 20i to 73i cm⁻¹, VASP's lay within 9 cm⁻¹ of it."}, "notes": ["The vibrations are calculated without spin–orbit coupling, which can shift them with such heavy atoms.", "The remaining notes are on the crystal's structure and ground state.", "The gap in r²SCAN is typically 20 to 30% too narrow, by our tests.", "With spin–orbit coupling a gap in r²SCAN is usually too narrow, so it needn't be nearer the real one than the gap without."], "caution": "The crystal's structure or ground state is in some doubt; see the notes after the results.", "values": {"conductivity_W_per_m_K": null}, "structure": {"cell": {"a": 10.234}, "sites": [["Bi", "24f", 0.0166, 0.176, 0.3199], ["Ru", "2a", 0, 0, 0], ["O", "8c", 0.192, 0.192, 0.192], ["O", "8c", 0.3938, 0.3938, 0.3938], ["O", "24f", 0.0117, 0.3663, 0.7458]], "relaxed_in": "r²SCAN", "starting_structure": "a calculated one from the Materials Project"}, "ground_state": {"method": "r²SCAN", "program": "our DFT code", "energy_above_hull_meV_per_atom": 41, "magnetic_order": "none"}, "notes_on_the_results": {"notes": ["No conductivity was calculated, since the Boltzmann equation needs every phonon to be real.", "There are imaginary modes at 3 of the 3 wavevectors that were calculated. The lowest calculated mode is 40i cm⁻¹ at Γ. It has 56% of its kinetic energy on Bi, 25% on O and 19% on Ru. So the crystal would distort at 0 K, unless zero-point motion prevents it. Heat can make such a structure stable, which harmonic phonons can't show.", "The remaining notes are on the crystal's structure and ground state.", "The ground state's band edges weren't searched for again with spin–orbit coupling, so its gap with that may be too wide."]}, "run_times": {"this_property": ["Our DFT code, r²SCAN single point (33 atoms, 4×4×4 k-mesh): 48 s on 4 vCPUs (AMD EPYC).", "Our DFT code, r²SCAN single point, 77 runs: from 28 s (33 atoms, 4×4×4 k-mesh) to 3.5 min (66 atoms, 32 k-points) on 16 vCPUs, summing to 2.3 h.", "Our DFT code, r²SCAN DFPT permittivity and Born charges with their ground state (33 atoms, 4×4×4 k-mesh, further k-points of its own for the field's response): 79 s on 4 vCPUs (Intel Xeon 6975P-C).", "phonopy, phonon spectrum and thermal properties from given force constants (33 atoms): 5 s on 4 vCPUs (Intel Xeon).", "phonopy, phonon density of states from given force constants (33 atoms): 2 s on 4 vCPUs (Intel Xeon).", "Together these used 37 vCPU-hours."]}}